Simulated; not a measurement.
{"formula": "La3MgAg", "space_group": "Cmcm", "property": "electric field gradients and quadrupole couplings", "method": {"name": "r²SCAN", "program": "dft", "known_error": "In our tests on 74 crystals, none a known magnet or with a U, 83 quadrupole couplings lay typically 10% from the measured ones, but small ones can be far off, and in four salts with nearly degenerate d orbitals Fe's Mössbauer splittings were mostly 1.6 to 3 times too large."}, "notes": ["The gradients are for atoms at rest. Vzz is the tensor's principal value of largest size. A coupling is the size of eQVzz/h, for the isotope's tabulated quadrupole moment Q (Stone, IAEA, INDC(NDS)-0833, 2021). A site's number counts its element's sites in the structure's order."], "caution": "Some of these results are doubtful; see the notes after them.", "values": {"sites": {"La1": {"Vzz_1e21_V_per_m2": -2.56, "asymmetry": 0.02, "Vzz_axis": "along a", "isotope": "139La", "quadrupole_coupling_size_MHz": 12.7, "highest_NQR_line_MHz": 2.73}, "La2": {"Vzz_1e21_V_per_m2": 1.61, "asymmetry": 0.16, "Vzz_axis": "along b", "isotope": "139La", "quadrupole_coupling_size_MHz": 8.0, "highest_NQR_line_MHz": 1.71}, "La3": {"Vzz_1e21_V_per_m2": -3.9, "asymmetry": 0.92, "Vzz_axis": "along c", "isotope": "139La", "quadrupole_coupling_size_MHz": 19.4, "highest_NQR_line_MHz": 3.78}, "Mg": {"Vzz_1e21_V_per_m2": -0.28, "asymmetry": 0.11, "isotope": "25Mg", "quadrupole_coupling_size_MHz": 1.34, "highest_NQR_line_MHz": 0.401}, "Ag": {"Vzz_1e21_V_per_m2": null}}}, "structure": {"cell": {"a": 5.513, "b": 20.654, "c": 5.508}, "sites": [["La", "4c", 0, 0.0603, 0.25], ["La", "4c", 0, 0.2496, 0.25], ["La", "4c", 0, 0.4368, 0.25], ["Mg", "4c", 0, 0.8469, 0.25], ["Ag", "4c", 0, 0.6548, 0.25]], "relaxed_in": "r²SCAN", "starting_structure": "a calculated one from the Alexandria database"}, "ground_state": {"method": "r²SCAN", "program": "dft", "energy_above_hull_meV_per_atom": 57, "magnetic_order": "ferrimagnetic"}, "notes_on_the_results": {"notes": ["In 10²¹ V/m², Vzz comes out as +0.19 (asymmetry 0.68) at Ag. That isn't given as a value, since it changes much with the k-points.", "At Mg, a coarser mesh of k-points may change the gradient by up to a quarter, or by 0.04 × 10²¹ V/m² where it is small.", "The gradients are those of the magnetic state, whose order, uneven filling of the orbitals or slight distortion can give a site a gradient or an asymmetry that the structure's symmetry forbids. Where it makes a site's atoms differ, the largest is given. Vzz runs from −2.56 to −2.46 at La1, from +1.49 to +1.61 at La2, from −0.28 to −0.23 at Mg and from +0.09 to +0.19 at Ag. An NQR line leaves out the hyperfine field of that order, which would split it.", "Where the asymmetry is near 1, Vzz's sign and axis say little.", "The remaining notes are on the crystal's structure and ground state.", "DFT often gives a metal weak moments that the real one lacks, so this one's may not be real."]}, "run_times": {"this_property": ["r²SCAN single point with electric field gradients, 2 runs (20 atoms, spin-polarised): 2.3 min (160 k-points) and 3.3 min (288 k-points) on 16 vCPUs (AMD EPYC)."]}}